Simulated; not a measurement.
{"formula": "BiCu2InSe4", "space_group": "I-42m", "property": "electronic permittivity and Born charges", "method": {"name": "HSE06 perturbation theory, with the ions held, on the structure from r²SCAN+rVV10", "program": "dft", "known_error": "In our tests of HSE06 on 19 crystals without moments, the electronic permittivity was typically 2% from the measured one, and at worst 35% too low."}, "notes": ["The indices and the reflectance, at normal incidence, hold well below the gap and above the vibrations, and the polarisability is by Clausius and Mossotti's relation. A single permittivity is a mean over directions, and the single index and the reflectance follow from the mean electronic permittivity. The principal indices are listed lowest first, and the birefringence is their spread.", "Tensors have x along a and y in the plane of a and b, and a Born tensor is that of the atom at its site's listed position, with a row for each direction of the field.", "The structure's stability wasn't tested in HSE06.", "The values leave out spin–orbit coupling.", "The remaining notes are on the crystal's structure and ground state.", "r²SCAN+rVV10 puts Cu's and Ag's filled d levels too high, so such a compound's gap is typically 0.6 to 1.1 eV too narrow, and can close.", "With spin–orbit coupling a gap in r²SCAN+rVV10 is usually too narrow, so it needn't be nearer the real one than the gap without."], "caution": "Some of these results are doubtful; see the notes after them.", "structure": {"cell": {"a": 5.967, "c": 11.597}, "sites": [["Bi", "2a", 0, 0, 0], ["Cu", "4d", 0, 0.5, 0.25], ["In", "2b", 0, 0, 0.5], ["Se", "8i", 0.233, 0.233, 0.3522]], "relaxed_in": "r²SCAN+rVV10", "starting_structure": "a calculated one from the Alexandria database"}, "values": {"electronic_permittivity": 9.02, "refractive_index": 3.0, "principal_refractive_indices": [3.0, 3.005, 3.005], "birefringence": 0.005, "reflectance_below_the_gap": 0.25, "electronic_polarisability_Å3_per_formula_unit": 35.9, "electronic_permittivity_tensor": [[9.03, 0, 0], [0, 9.03, 0], [0, 0, 9.0]], "born_charges_e": [{"site": "Bi", "mean": 2.91, "tensor": [[2.87, 0, 0], [0, 2.87, 0], [0, 0, 2.99]]}, {"site": "Cu", "mean": 0.95, "tensor": [[0.95, -0.02, 0], [0.02, 0.95, 0], [0, 0, 0.94]]}, {"site": "In", "mean": 2.8, "tensor": [[3.14, 0, 0], [0, 3.14, 0], [0, 0, 2.14]]}, {"site": "Se", "mean": -1.9, "tensor": [[-1.98, -1.14, -0.49], [-1.14, -1.98, -0.49], [-0.47, -0.47, -1.75]]}]}, "ground_state": {"method": "r²SCAN+rVV10", "program": "dft", "energy_above_hull_meV_per_atom": 90, "magnetic_order": "none"}, "notes_on_the_results": {"notes": ["Where the gap without exact exchange is narrow or closed, as it is here, HSE06's electronic permittivity can be far off. In our test on PbS, as HSE06 relaxed it, it was 24% too low.", "The remaining notes are on the crystal's structure and ground state.", "In a separate calculation of its elastic constants at 0 K, a strain lowered the structure's energy, so it came out mechanically unstable. These values are for it undistorted."]}, "run_times": {"this_property": ["HSE06 single point (8 atoms, 36 k-points): 20 s on 16 vCPUs (Intel Xeon).", "HSE06 DFPT permittivity and Born charges with their ground state (8 atoms, 36 k-points, further k-points of its own for the field's response): 3.2 min on 16 vCPUs (Intel Xeon).", "Together these used 57 vCPU-minutes."]}}